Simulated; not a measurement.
{"formula": "Ag2GeTe2S", "space_group": "Cmc2_1", "property": "point defect", "of": {"defect": "N on S's site"}, "method": {"name": "r²SCAN+rVV10 supercell at one k-point, searched from several starting structures in PBEsol, corrected for its size, and set against HSE06's band edges", "program": "VASP 6.6.1, with our DFT code for the band edges and the permittivity, and pydefect 0.10.1 for the correction", "known_error": "Twenty-four acceptors' levels were 0.26 eV from measured ones on average, and mostly too deep; formation energies were 0.5 eV off for Schottky and Frenkel pairs, nearly all in halides, and a like calculation of neutral oxygen vacancies was 0.8 eV off."}, "notes": ["Charges from +1 to −1 were calculated, in a supercell of 48 atoms whose images lie 10.0 Å apart. There, at one mean-value k-point, away from Γ, VASP relaxed eight defect structures with PBEsol, and then, with r²SCAN+rVV10, the best at each charge that the defect held. A relaxation stops, often at its first step in the second functional, once it is predicted to gain under 4 meV more in the first or 8 meV in the second, and that gain is counted. One that runs out of steps may have up to 50 meV left. The size correction (after Kumagai and Oba) uses a static permittivity of 12.4 to 16.2 by axis, from our DFT code's perturbation theory with r²SCAN. That functional gives this crystal a direct gap of only 0.48 eV, so the permittivity is a rough one, from a coarse k-mesh that avoids the points of high symmetry.", "Only the nearest neighbours are listed, so longer bonds may be left out.", "The remaining notes are on the crystal's structure and ground state.", "r²SCAN+rVV10 puts Cu's and Ag's filled d levels too high, so such a compound's gap is typically 0.6 to 1.1 eV too narrow, and can close."], "caution": "Some of these results are doubtful; see the notes after them.", "values": {"stable_charges": null, "transition_levels": null, "formation_energy_with_fermi_level_at_valence_band_top_eV": null, "formation_energy_with_fermi_level_in_mid_gap_eV": null}, "structure": {"cell": {"a": 13.102, "b": 7.352, "c": 6.824}, "sites": [["Ag", "8b", 0.1386, 0.1679, 0], ["Ge", "4a", 0, 0.355, 0.4977], ["Te", "8b", 0.1633, 0.1932, 0.3988], ["S", "4a", 0, 0.3616, 0.8517]], "relaxed_in": "r²SCAN+rVV10", "starting_structure": "a calculated one from the Alexandria database"}, "ground_state": {"method": "r²SCAN+rVV10", "program": "our DFT code", "energy_above_hull_meV_per_atom": 59, "magnetic_order": "none"}, "notes_on_the_results": {"notes": ["The band edges are HSE06's, by our DFT code, 0.7 eV apart. Aligned by the mean electrostatic potential, HSE06's valence-band top lies 0.29 eV below r²SCAN+rVV10's, and its conduction-band bottom 0.16 eV above r²SCAN+rVV10's, whose gap is 0.23 eV with the supercell's settings. These values leave out spin–orbit coupling, which narrows the ground state's gap by 0.03 eV. Unless it is said below, a deep level stays put while those edges move, so its depth changes by that edge's shift.", "The defect's levels aren't settled, since at a charge of +1 the whole cell rearranged. Started from the same rearrangement, the perfect supercell gains nothing that matters in PBEsol, so the rearrangement is the defect's own, and reaches too far for this cell.", "The study goes on without counting those runs of the defect, so none of the numbers below is settled. That leaves no calculated state at a charge of +1, though one there may be stable. It may lie far lower, so any formation energy below may be far too high, and any charge beyond those that were calculated is a guess. As the Fermi level rises through the gap, the defect's charge goes from 0 to −1. (0/−1) is shallow: no deeper state of its hole was found, and a hydrogen-like model with a calculated band mass of 0.75 free-electron masses binds it by roughly 0.052 eV.", "At a charge of −1, it has 2 Ge at 1.88 Å and 2 Ag at 2.29 Å, where S had 2 Ge at 2.31 to 2.42 Å and 2 Ag at 2.52 Å, and lies 0.3 Å off the site.", "Formation energy, not settled: 1.91 eV with the Fermi level in mid-gap (2.20 eV at the valence-band top and 1.57 eV at the conduction-band bottom), under the conditions of growth that favour the defect most, with chemical potentials, counted from the elements at 0 K, of −1.03 eV for N and −0.53 eV for S, in equilibrium with N₂ gas at 1000 K and 1 bar, elemental Te, solid GeS₂ from the Materials Project and solid GeTe from Alexandria. These energies put the crystal 59 meV per atom above its competing phases of other formulas, so it is taken as level with them, which narrows the chemical potentials' range or fixes them.", "At a charge of +1 at least one starting structure didn't settle, or rearranged the whole cell, and is left out.", "These further numbers aren't settled. A state at a charge of +1 isn't counted, since the whole cell rearranged. If it is counted, then by r²SCAN+rVV10's own states, at +1 and −1, the uncounted state at a charge of +1 misses being stable by 2.94 eV. A carrier in a wide orbital is counted from its band edge there, and moves with it from r²SCAN to HSE06. The energy of so spread a hole depends on the cell. At its one k-point, the perfect crystal's highest filled level lies 0.20 eV below the valence-band top."]}, "run_times": {"this_property": ["Our DFT code, r²SCAN single point, 2 runs (12 atoms): 17 s (36 k-points) and 28 s (120 k-points) on 4 vCPUs (AMD EPYC).", "Our DFT code, r²SCAN single point with band energies, 2 runs (12 atoms, 72 k-points): 29 s (bands at 22 k-points) and 3.0 min (bands at 86 k-points) on 4 vCPUs (AMD EPYC).", "Our DFT code, HSE06 single point with band energies, 2 runs (12 atoms, 48 k-points): 3.8 min (bands at 4 k-points) and 3.8 min (bands at 5 k-points) on 16 vCPUs (AMD EPYC).", "Our DFT code, HSE06 single point (12 atoms, 48 k-points): 2.4 min on 16 vCPUs (AMD EPYC).", "Our DFT code, r²SCAN single point with band energies (12 atoms, 64 k-points, bands at 4 k-points): 19 s on 4 vCPUs (AMD EPYC).", "Our DFT code, r²SCAN DFPT permittivity and Born charges with their ground state (12 atoms, 36 k-points): 4.6 min on 16 vCPUs (AMD EPYC).", "Our DFT code, r²SCAN DFPT Γ-point phonons with their ground state (12 atoms, 36 k-points): 36 min on 16 vCPUs (AMD EPYC).", "pydefect, finite-size charge corrections, 8 runs: 2 to 3 s each on 4 vCPUs (Intel Xeon), summing to 17 s.", "Its runs, timed or not, include those on the perfect crystal, and any on an element, but not those behind its hull of competing phases."]}}